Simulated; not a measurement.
{"material": "amorphous Sb₁₄Sn₁₀Te₇₆", "family": "infrared chalcogenide glasses", "design": {"base": "Te", "second": "Sn", "second_percent": 10, "third": "Sb", "third_percent": 14, "fourth": null, "fourth_percent": 0}, "nominal_atomic_percent": {"Sb": 14.0, "Sn": 10.0, "Te": 76.0}, "method": "One cell of this glass, which learned potentials quenched from the melt and DFT then relaxed. One cell's values scatter about the glass's. The melts were cooled under a load, which was chosen to bring six trial glasses near their measured densities. So fast a quench leaves more disorder than a real glass has, and the composition may really crystallise or unmix. VASP then calculated the cells in r²SCAN+rVV10 at one k-point, without spin. A cell counts as relaxed if no force is over 0.15 eV/Å. A learned potential proposes how the ions follow a strain or a field, and directions in which it slides are pinned. That can leave one cell's modulus a fifth too high. The moduli are Voigt's averages, an upper bound. Neighbours are counted within 0.4 Å of the sum of their covalent radii but not across four-membered rings, and their means are over the atoms. The mean bond length averages each kind of bond's median. The formation energy is from the elements' crystals and molecules, whose runs had their own cutoff and k-meshes, with no correction. The electrons' responses are plain r²SCAN's. The spectrum is of independent electrons on a finer mesh, with the empty bands raised by HSE06's shift. Tauc's line is fitted where α is 100,000 to 400,000 per cm. The index is at 1550 nm, from that spectrum alone. The index leaves out the defects' absorption, below the Tauc gap or under 0.25 eV in r²SCAN. A nearly gapless cell's index can be a fifth from the others'.", "check_against_measurements": {"summary": "Against measurements on chalcogenide films and glasses, this method's mean error, and its root-mean-square error in a change, were: density 3% low and 4% (32 cases, and 1 with no value); Young's modulus 14% low and 20% (32 cases); index 7% high and 11% (18 cases); dielectric constant κ 4% high and 24% (8 cases, and 2 with no value); Tauc gap 22% low and 29% (27 cases). Over amorphous materials of all sorts, they were 1% high and 2% for 50 bond lengths, and 1% high and 13% for 53 coordination numbers. Between like materials the Tauc gap did no better than predicting no change. There were too few cases to judge dielectric constant κ. No formation energy or thermal conductivity was compared.", "properties": {"density": {"bar": "met", "least_change_taken_as_resolved": "10%"}, "Young's modulus": {"bar": "missed, with an error in a change of 20%, against a bar of 13% and 44% for predicting no change", "least_change_taken_as_resolved": "22%"}, "refractive index": {"bar": "missed, with an error in a change of 11%, against a bar of 3.5% and 22% for predicting no change", "least_change_taken_as_resolved": "13%"}, "mean bond length": {"bar": "missed, with an error in a change of 2.7% among films, against a bar of 2% and 22% for predicting no change", "least_change_taken_as_resolved": "4%"}, "mean coordination number": {"bar": "missed, with an error in a change of 13% (15% among films), against a bar of 10% and 69% for predicting no change", "least_change_taken_as_resolved": "17%"}}, "failed": {"Tauc gap, between like materials": "an error in a change of 29%, against a bar of 9% and 24% for predicting no change"}}, "atoms_in_the_cell": {"Sb": 14, "Sn": 10, "Te": 76}, "density_g_per_cm3": 5.838, "youngs_modulus_gpa": 20.661, "mean_coordination": 2.74, "mean_bond_length_angstrom": 2.932, "formation_energy_ev_per_atom": 0.019, "refractive_index": 5.112, "bulk_modulus_gpa": 17.257, "shear_modulus_gpa": 7.944, "hse06_gap_between_levels_at_gamma_ev": 0.362, "failures": ["It gave no response to a field. Its gap in r²SCAN is under 0.25 eV, which is too narrow for a finite field."], "structure_from_the_learned_potential": {"cubic_cell_side_angstrom": 15.077, "positions_angstrom": {"Sb": [[8.697, 12.113, 1.072], [6.447, 1.479, 8.016], [12.012, 10.546, 10.111], [14.461, 12.096, 1.362], [1.437, 0.293, 13.111], [2.415, 14.847, 8.319], [12.821, 14.491, 10.833], [1.506, 6.697, 8.144], [13.026, 12.735, 6.876], [0.987, 5.433, 2.454], [7.356, 6.963, 2.204], [12.851, 3.104, 6.667], [8.682, 1.358, 0.226], [9.211, 13.419, 8.957]], "Sn": [[10.577, 1.725, 3.724], [5.153, 13.339, 6.015], [2.396, 4.117, 14.045], [4.085, 5.502, 5.042], [5.1, 1.241, 2.598], [4.435, 11.683, 13.401], [2.647, 8.146, 14.47], [11.117, 7.181, 8.185], [14.186, 3.208, 11.981], [0.398, 11.516, 12.313]], "Te": [[12.518, 5.511, 12.145], [4.262, 1.966, 12.936], [3.228, 2.695, 10.312], [9.139, 8.666, 5.376], [13.659, 2.309, 3.975], [10.49, 12.489, 11.496], [2.632, 12.241, 7.186], [13.995, 13.817, 13.426], [15.061, 8.385, 4.002], [2.355, 14.442, 0.55], [10.313, 2.596, 10.069], [11.651, 0.984, 0.745], [10.701, 11.022, 7.48], [4.994, 8.347, 7.807], [12.737, 5.771, 5.849], [4.775, 6.123, 14.084], [10.618, 10.347, 14.902], [5.036, 14.883, 9.781], [7.765, 14.713, 6.333], [12.484, 4.928, 9.395], [14.828, 1.33, 10.004], [4.65, 11.37, 9.371], [14.972, 2.47, 14.541], [6.626, 10.133, 0.339], [9.879, 2.835, 6.429], [1.662, 9.48, 10.25], [15.016, 0.124, 6.377], [6.738, 11.782, 11.42], [7.988, 0.295, 2.724], [11.167, 14.011, 4.595], [10.745, 5.857, 0.257], [10.31, 8.221, 10.905], [11.461, 1.664, 12.445], [5.84, 10.28, 3.638], [7.999, 5.655, 8.563], [1.821, 3.668, 4.91], [1.606, 4.826, 11.206], [4.95, 12.9, 3.249], [10.293, 7.433, 2.621], [1.116, 14.562, 3.961], [14.477, 12.406, 9.406], [12.507, 10.078, 1.92], [13.203, 9.524, 12.8], [7.913, 4.197, 2.709], [10.168, 5.144, 4.643], [7.794, 8.243, 9.427], [13.014, 9.512, 5.637], [6.566, 11.119, 7.368], [13.82, 8.502, 8.181], [8.193, 6.416, 14.292], [11.627, 13.538, 1.856], [2.183, 8.241, 5.793], [5.888, 2.816, 0.266], [13.37, 4.582, 2.429], [6.094, 3.275, 4.659], [8.236, 13.965, 13.968], [8.46, 11.214, 4.442], [3.35, 8.536, 2.259], [8.192, 0.699, 10.431], [8.816, 4.359, 12.311], [2.27, 2.951, 1.827], [1.707, 10.879, 14.925], [14.67, 7.725, 11.24], [0.407, 6.415, 14.795], [2.707, 13.151, 11.487], [0.656, 11.807, 3.858], [6.594, 4.466, 10.71], [11.462, 14.919, 7.947], [3.979, 0.974, 6.205], [4.457, 6.018, 1.988], [5.087, 14.158, 14.848], [6.634, 7.373, 5.019], [7.643, 9.525, 12.875], [4.231, 5.607, 8.006], [3.756, 8.536, 11.806], [0.734, 3.989, 7.498]]}}, "structure_relaxed_by_dft": {"cubic_cell_side_angstrom": 15.299, "positions_angstrom": {"Sb": [[8.916, 11.987, 1.038], [6.527, 1.482, 8.113], [12.263, 10.72, 10.124], [14.67, 12.124, 1.347], [1.565, 0.305, 13.32], [2.431, 0.021, 8.452], [13.193, 14.64, 10.953], [1.509, 7.034, 8.25], [13.157, 13.229, 6.964], [0.923, 5.477, 2.471], [7.463, 7.214, 2.521], [12.836, 2.861, 6.499], [8.93, 0.975, 0.12], [9.386, 13.499, 9.31]], "Sn": [[10.572, 1.87, 3.537], [5.077, 13.534, 6.263], [2.458, 4.296, 14.271], [4.104, 5.718, 5.207], [5.339, 1.346, 2.432], [4.622, 11.848, 13.635], [2.519, 8.229, 14.749], [11.392, 7.217, 8.132], [14.674, 3.396, 11.911], [0.502, 11.657, 12.347]], "Te": [[12.759, 5.484, 12.052], [4.197, 2.013, 13.206], [3.5, 2.891, 10.64], [8.868, 9.207, 6.121], [13.738, 2.168, 3.769], [10.826, 12.681, 11.721], [2.587, 12.631, 7.505], [14.327, 13.961, 13.577], [15.298, 8.481, 4.236], [2.517, 14.63, 0.503], [10.273, 2.53, 10.594], [11.722, 0.498, 0.671], [10.816, 11.365, 7.507], [5.008, 8.638, 7.98], [12.88, 5.579, 5.779], [4.729, 6.316, 14.234], [10.915, 10.295, 15.123], [5.095, 15.203, 9.952], [7.731, 14.708, 6.606], [12.701, 4.914, 9.295], [15.03, 1.448, 9.964], [4.661, 11.642, 9.692], [15.266, 2.539, 14.499], [6.749, 10.17, 0.325], [9.947, 2.745, 6.38], [1.781, 9.51, 10.361], [0.013, 0.153, 6.405], [6.873, 11.698, 11.621], [8.084, 0.159, 2.675], [11.197, 14.527, 4.83], [10.799, 5.999, 0.667], [10.483, 8.38, 10.814], [11.868, 1.528, 12.581], [5.99, 10.763, 3.51], [8.012, 5.677, 8.784], [1.822, 3.825, 4.945], [1.714, 5.027, 11.32], [4.737, 13.205, 3.498], [10.556, 7.564, 2.944], [1.122, 14.72, 3.946], [14.747, 12.548, 9.374], [12.837, 9.967, 1.841], [13.427, 9.659, 12.75], [7.979, 4.255, 2.692], [10.065, 5.365, 5.001], [7.917, 8.336, 9.498], [13.216, 9.742, 5.679], [6.527, 11.167, 7.541], [13.924, 8.714, 8.2], [8.313, 6.622, 14.665], [11.762, 13.544, 2.254], [2.302, 8.589, 5.937], [6.304, 3.373, 0.499], [13.545, 4.455, 2.268], [6.153, 3.353, 4.679], [8.325, 13.819, 14.126], [8.703, 11.239, 4.08], [3.372, 8.628, 2.258], [8.157, 0.658, 10.717], [9.136, 4.5, 12.585], [2.409, 3.193, 1.736], [1.635, 11.001, 15.069], [14.923, 7.807, 11.295], [0.328, 6.402, 14.922], [2.923, 13.345, 11.65], [0.685, 11.973, 3.85], [6.837, 4.606, 11.059], [11.485, 15.227, 8.312], [4.088, 1.068, 6.28], [4.683, 6.218, 2.159], [5.314, 14.333, 15.06], [6.711, 7.548, 5.292], [7.885, 9.232, 13.217], [4.083, 5.776, 8.225], [3.762, 8.242, 12.124], [0.302, 4.558, 7.172]]}}, "run_times": ["melt and quench on a learned NEP in LAMMPS, and an anneal on PET-MAD-S 1.6, 6 runs (100 atoms): 649 to 1,001 s each on 4 vCPUs (AMD EPYC, Intel Xeon).", "r²SCAN+rVV10 relaxation in VASP, 6 runs (100 atoms): 761 to 1,771 s each on 16 vCPUs (AMD EPYC, Intel Xeon).", "a step, with no result, 4 runs: 69 to 137 s each on 16 vCPUs (AMD EPYC, Intel Xeon).", "r²SCAN+rVV10 elastic constants in VASP, 6 runs (100 atoms): 914 to 1,877 s each on 16 vCPUs (AMD EPYC, Intel Xeon).", "HSE06 levels in VASP, 4 runs (100 atoms): 173 to 328 s each on 16 vCPUs (AMD EPYC, Intel Xeon).", "r²SCAN optical spectrum in VASP, 4 runs (100 atoms): 514 to 926 s each on 16 vCPUs (AMD EPYC, Intel Xeon)."]}